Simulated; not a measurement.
{"formula": "W3NiP4", "space_group": "Pm", "property": "optical response and colour of a metal", "method": {"name": "r²SCAN", "program": "dft", "known_error": "In our tests on 21 metals, its reflectance near 633 nm missed the measured one by 4 percentage points in the median, but by 19 to 28 in copper, TiN and AuAl₂, and in an earlier test by 38 in VN."}, "notes": ["The spectrum is that of independent particles, without local fields or spin–orbit coupling. The free electrons' damping isn't calculated, but taken as 0.1 eV. The transitions between bands are smeared by 0.1 eV, and their lifetimes, which would smooth peaks and dips, are left out.", "A reflectance is a flat surface's at normal incidence, and the colour is that of its mirror reflection in daylight. They and ε are means over polarisations. The film is free-standing and has that mean ε, and the sunlight is AM1.5G. The sphere is far smaller than the wavelength, and a value for a range is a mean over photon energy.", "The lowest plasmon is taken as the first energy at which ε₁ rises through zero with an ε₂ under 2, or under 5 if that zero is sharp. The strongest peak of energy loss can lie far higher. Over 8 eV ε₁ often grazes zero, so the plasmon can be many eV wide, and another zero could have counted. Its energy hasn't been tested against measurement."], "structure": {"cell": {"a": 5.66, "b": 3.24, "c": 6.141, "beta": 90.09}, "sites": [["W", "1a", 0, 0, 0], ["W", "1a", 0.4924, 0, 0.8955], ["W", "1b", 0.0172, 0.5, 0.3818], ["Ni", "1b", 0.5181, 0.5, 0.494], ["P", "1a", 0.3227, 0, 0.2751], ["P", "1a", 0.7979, 0, 0.6227], ["P", "1b", 0.1955, 0.5, 0.7509], ["P", "1b", 0.6959, 0.5, 0.1248]], "relaxed_in": "r²SCAN", "starting_structure": "a guess, made by putting other elements into another crystal's structure, and relaxing or resizing it with learned potentials"}, "values": {"unscreened_plasma_energy_of_free_electrons_eV": 2.57, "least_unscreened_plasma_energy_over_polarisations_eV": 2.2, "polarisation_of_plasmon_and_onset": "in the direction in which the crystal conducts best", "lowest_plasmon_eV": 22.83, "interband_onset_eV": null, "reflectance_percent": {"450 nm": 46, "550 nm": 49, "633 nm": 50, "650 nm": 50}, "permittivity_at_633_nm": {"ε1": 8.9, "ε2": 21}, "interband_ε2": {"0.5 eV": 49, "0.75 eV": 35, "1 eV": 30, "1.25 eV": 27, "1.5 eV": 24, "2 eV": 22, "3 eV": 17, "5 eV": 14}, "colour_CIELAB": {"L*": 76, "a*": 0, "b*": 3, "C*": 3}, "sunlight_absorbed_by_an_opaque_piece_percent": 48, "daylight_through_a_10_nm_film_percent": 22, "width_of_hyperbolic_range_eV": 0.0, "absorption_of_a_small_sphere_in_water_um2_per_um3": {"400 to 700 nm": 11, "700 to 1350 nm": 4.4}, "mean_interband_ε2_from_800_to_2500_nm": 30}, "ground_state": {"method": "r²SCAN", "program": "dft", "energy_above_hull_meV_per_atom": 103, "magnetic_order": "none"}, "notes_on_the_results": {"notes": ["The free electrons' plasma energy is 2.57 eV (3.0 at 19° from a, 2.4 along b and 2.2 at 19° from c). The plasmon is given for light polarised in the direction in which the crystal conducts best. That polarisation's ε₁ first rises through zero at 0.79 eV, but with an ε₂ of 33 that is too damped to count as a plasmon. The lowest zero that is sharp, or has little loss, is the plasmon at 22.83 eV.", "For light polarised in the direction in which the crystal conducts best, the ε₂ of the transitions between bands is already over 1 at 0.3 eV, the lowest energy that is looked at, so no onset is given. A clear window, in which it stays under 1 just above the plasmon, is looked for only where the plasmon lies under 5 eV.", "At 633 nm, depending on the polarisation, the reflectance runs from 49 to 52%, a contrast of 2 points by the unrounded values.", "The absorption of a small sphere of it in water has no strong, clear peak between 0.5 and 5 eV, but rises to 32 μm² per μm³ by 5 eV. The sphere's plasmon needs ε₁ near −3.5 and a small ε₂.", "From 5.95 eV to 7.19 eV, ε₁ is negative for one polarisation and positive for another, and that is the widest of several such stretches. But to count as hyperbolic it has to be larger in size than ε₂ in both, and no such range is 0.05 eV wide. Within that stretch it comes nearest at 6.48 eV, where ε is −1.5 + 14i nearly perpendicular to the bc plane and 1.1 + 11i at 9° from c."]}, "run_times": {"this_property": ["r²SCAN single point with independent-particle optics (8 atoms, 512 k-points, 97 bands, k·p interpolation between the k-points): 1.8 min on 4 vCPUs (AMD EPYC)."]}}